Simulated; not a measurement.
{"material": "amorphous Si₆₅La₃₅ oxynitride with 65% N", "nominal_atomic_percent": {"La": 14.72, "N": 37.66, "O": 20.28, "Si": 27.34}, "how_its_cells_were_made": "The learned potential PET-MAD-S 1.6 cooled 6 melts of about 100 atoms (starting temperature 3500 to 4100 K) at 77 to 91 K/ps, with its pressure corrected to DFT's, to 45% of their starting temperature, and then to 300 K in a few ps. VASP, in r²SCAN+rVV10 without spin, then relaxed each glass's atoms and volume at 0 K. Springs kept the hot anions from pairing. So fast a quench leaves more disorder than a real glass has, and the composition may really crystallise or unmix.", "cell": "Number 6 of 6. One cell's values scatter about the glass's.", "atoms_in_the_cell": {"La": 15, "N": 39, "O": 20, "Si": 28}, "structure": {"method": "A learned potential's quench, last relaxed in r²SCAN+rVV10 by our DFT code.", "cubic_cell_side_angstrom": 11.192, "positions_angstrom": {"La": [[1.52, 5.31, 1.52], [0.27, 9.09, 10.96], [8.09, 4.45, 7.16], [1.58, 0.11, 8.11], [8.78, 10.34, 7.64], [10.48, 7.83, 4.45], [5.16, 10.39, 6.73], [7.5, 4.49, 3.58], [7.88, 0.7, 0.31], [0.46, 4.73, 7.35], [5.15, 6.86, 1.29], [3.39, 6.93, 4.9], [10.99, 1.66, 5.05], [4.01, 2.75, 6.63], [3.35, 6.9, 8.66]], "N": [[8.78, 0.5, 5.22], [10.63, 0.76, 9.28], [0.64, 9.67, 6.36], [8.75, 9.2, 3.66], [1.58, 8.85, 3.89], [5.38, 5.65, 9.64], [6.98, 0.76, 7.13], [5.65, 2.42, 2.55], [10.37, 1.88, 0.93], [5.26, 8.54, 8.45], [9.54, 8.38, 9.69], [1.59, 6.84, 6.72], [6.79, 5.34, 1.63], [1.59, 2.37, 10.68], [2.83, 10.54, 9.97], [3.72, 3.94, 1.7], [5.94, 3.22, 11.02], [5.05, 9.99, 11.0], [7.99, 4.99, 10.28], [3.96, 1.33, 0.4], [10.01, 3.52, 3.18], [6.04, 3.31, 8.09], [8.02, 1.77, 9.32], [10.08, 5.73, 8.85], [8.59, 9.56, 0.92], [7.65, 6.83, 8.16], [5.06, 0.8, 8.86], [1.95, 2.64, 7.82], [1.77, 1.41, 2.44], [3.46, 2.64, 4.35], [7.44, 10.09, 9.64], [7.23, 11.13, 2.7], [2.17, 0.38, 5.13], [9.37, 5.42, 5.21], [10.41, 4.77, 0.6], [10.41, 0.21, 3.17], [0.87, 0.18, 0.48], [6.85, 7.77, 10.64], [3.09, 6.93, 2.58]], "O": [[0.77, 7.74, 1.51], [3.32, 9.22, 5.89], [10.23, 3.3, 9.65], [5.32, 6.75, 6.51], [3.83, 3.42, 9.49], [4.22, 0.23, 3.21], [5.98, 0.9, 4.85], [10.16, 7.87, 7.18], [3.29, 7.8, 10.75], [7.41, 2.96, 5.45], [2.72, 9.47, 1.39], [1.81, 4.92, 9.42], [0.48, 3.85, 5.2], [6.35, 8.41, 2.42], [5.0, 4.82, 4.14], [7.05, 8.96, 6.56], [1.15, 8.6, 8.78], [8.23, 3.16, 1.18], [0.34, 5.84, 3.52], [9.78, 2.54, 7.22]], "Si": [[9.38, 7.2, 8.51], [8.23, 8.87, 10.63], [5.36, 3.95, 9.53], [5.77, 0.81, 3.21], [2.23, 3.33, 9.38], [9.86, 3.44, 1.5], [2.09, 8.28, 2.39], [4.78, 2.76, 1.02], [7.2, 4.25, 0.46], [2.28, 1.3, 0.73], [8.88, 10.89, 3.73], [9.58, 2.06, 8.78], [6.95, 6.3, 9.74], [9.74, 4.81, 10.24], [10.6, 4.7, 4.26], [4.37, 3.58, 3.27], [1.93, 9.86, 5.2], [6.01, 9.15, 9.84], [7.4, 1.35, 5.63], [6.34, 7.7, 7.35], [0.15, 0.81, 1.97], [3.43, 9.38, 11.1], [4.3, 0.25, 10.25], [0.69, 8.19, 7.26], [0.1, 1.48, 10.71], [2.9, 1.14, 3.78], [7.63, 9.35, 2.37], [6.53, 1.67, 8.47]]}}, "density": {"method": "The volume that VASP's r²SCAN+rVV10 gave after the learned potential's quench.", "known_error": "It was 4% from the measured density (root mean square) in 45 oxide glasses and dense films.", "g_per_cm3": 4.43}, "thermal_conductivity": {"method": "Calculated by the harmonic theory of Allen and Feldman, in r²SCAN+rVV10 without spin, by our plane-wave PAW DFT code. That relaxed the cell's atoms again at its volume, to 0.003 eV/Å, and found its force constants by perturbation theory, at 500 eV and Γ. They were interpolated to 4×4×4 wavevectors, with the long-ranged forces of the Born charges. A mode's diffusivity sums its couplings to the others by the heat flux, and we gave that sum's delta function a Gaussian's standard deviation of 1.4 meV, which is four spacings of the lower half of the modes. The modes have Bose–Einstein statistics, and the structure is frozen at every temperature. Anharmonicity, the long free paths of sound waves, any electrons' heat and a film's interfaces are left out.", "known_error": "It usually reads low, and it failed its check on films. For about 55 bulk oxide glasses at room temperature, it gave a median 0.8 of the measured value, and 0.65 to 1.1 for eight in ten. About a quarter of those were measured as diffusivities, which we multiplied by our own heat capacities. For 19 oxide and nitride films the median was 0.8 too, but that range was 0.5 to 1.6, and it predicted the changes between one laboratory's films no better than assuming none. In–Zn and In–Ga–Zn oxides read 0.45 to 0.75, and no oxide of Hf or Zr could be checked. Other temperatures are nearly unchecked, and the cold values can be much lower still, as Si₃N₄'s was at 100 K.", "at_300_k_w_per_m_k": 0.706, "along_x_y_and_z_at_300_k_w_per_m_k": [0.763, 0.639, 0.715], "by_temperature_w_per_m_k": {"100 K": 0.333, "150 K": 0.469, "200 K": 0.571, "250 K": 0.648, "300 K": 0.706, "400 K": 0.784, "500 K": 0.832, "600 K": 0.862}}, "dielectric_response": {"method": "Perturbation theory in r²SCAN+rVV10 by our DFT code, on a shifted 2×2×2 mesh, with the ions' part from the harmonic modes at Γ. One soft mode can dominate that part in a cell.", "known_error": "These weren't themselves checked against measurements. In 356 oxide cells both constants were a median 2% above those of a method in VASP, whose static constant erred by about 25% against measured oxides. That one was 1.6 to 1.8 times too high for five of nine films with much La or Zr, and only 0.4 to 0.6 of the four highest measured constants, those of Nb₂O₅, SrTa₂O₆, LaLuO₃ and a bismuth borate.", "electronic_dielectric_constant": 4.33, "static_dielectric_constant": 16.0, "mean_born_charges_e": {"La": 4.05, "N": -2.65, "O": -2.24, "Si": 3.12}}, "run_times": ["r²SCAN+rVV10 relaxation, perturbation theory with a field and Allen–Feldman sums in our DFT code (102 atoms): 488 s on 16 vCPUs (AMD EPYC)."]}